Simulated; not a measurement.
{"material": "amorphous In₅₈Sn₁₉W₁₄Si₉ oxide", "family": "amorphous oxide semiconductors", "design": {"base": "In", "second": "W", "second_percent": 14, "third": "Si", "third_percent": 9, "fourth": "Sn", "fourth_percent": 19}, "nominal_atomic_percent": {"In": 20.35, "O": 64.91, "Si": 3.16, "Sn": 6.67, "W": 4.91}, "method": "One cell of this glass, which learned potentials quenched from the melt and DFT then relaxed. One cell's values scatter about the glass's. Springs kept the hot anions from pairing. So fast a quench leaves more disorder than a real glass has, and the composition may really crystallise or unmix. VASP then calculated the cells in r²SCAN+rVV10 at one k-point, without spin. A cell counts as relaxed if no force is over 0.15 eV/Å. A learned potential proposes how the ions follow a strain or a field, and directions in which it slides are pinned. That can leave one cell's modulus a fifth too high. The moduli are Voigt's averages, an upper bound. Neighbours are counted within 1.32 times the cation's usual distance to its three nearest anions, and their means are over the cations. The mean bond length averages each kind of bond's median. The formation energy is from the elements' crystals and molecules, whose runs had their own cutoff and k-meshes, with no correction. The electrons' responses are plain r²SCAN's. The spectrum is of independent electrons on a finer mesh, with the empty bands raised by HSE06's shift. Tauc's line is fitted where α is 30,000 to 200,000 per cm, and no gap is given where it ends well below the cells' lowest transitions. The index is at 633 nm, from ε∞ in a finite field, with that spectrum's dispersion.", "check_against_measurements": {"summary": "Against measurements on dense films and bulk glasses of oxides and oxynitrides, this method's mean error, and its root-mean-square error in a change, were: density 1% low and 5% (45 cases); Young's modulus 18% low and 21% (29 cases); index 1% high and 3% (34 cases); dielectric constant κ 3% low and 37% (76 cases); Tauc gap 13% low and 23% (31 cases, and 1 with no value). Over amorphous materials of all sorts, they were 1% high and 2% for 50 bond lengths, and 1% high and 13% for 53 coordination numbers. No formation energy or thermal conductivity was compared.", "properties": {"density": {"bar": "met", "least_change_taken_as_resolved": "12%"}, "Young's modulus": {"bar": "missed, with an error in a change of 21% (23% among films), against a bar of 11% and 64% for predicting no change", "least_change_taken_as_resolved": "26%"}, "refractive index": {"bar": "missed, with an error in a change of 4.1% among films, against a bar of 3.5% and 19% for predicting no change", "least_change_taken_as_resolved": "7%"}, "dielectric constant κ": {"bar": "missed, with an error in a change of 37% (45% among films), against a bar of 15% and 90% for predicting no change", "least_change_taken_as_resolved": "57%"}, "mean bond length": {"bar": "missed, with an error in a change of 2.7% among films, against a bar of 2% and 22% for predicting no change", "least_change_taken_as_resolved": "4%"}, "mean coordination number": {"bar": "missed, with an error in a change of 13% (15% among films), against a bar of 10% and 69% for predicting no change", "least_change_taken_as_resolved": "17%"}}}, "atoms_in_the_cell": {"In": 20, "O": 64, "Si": 4, "Sn": 7, "W": 4}, "density_g_per_cm3": 6.67, "youngs_modulus_gpa": 118.01, "mean_coordination": 5.771, "mean_bond_length_angstrom": 2.083, "formation_energy_ev_per_atom": -2.013, "bulk_modulus_gpa": 112.866, "shear_modulus_gpa": 44.507, "failures": [], "structure_from_the_learned_potential": {"cubic_cell_side_angstrom": 10.819, "positions_angstrom": {"In": [[6.197, 4.122, 4.534], [8.917, 8.512, 6.588], [7.037, 2.154, 10.332], [6.66, 6.039, 9.853], [4.513, 10.327, 6.977], [3.283, 7.18, 6.37], [6.6, 9.669, 9.556], [9.681, 10.451, 10.04], [8.788, 4.344, 0.93], [9.252, 3.089, 4.5], [9.498, 9.756, 3.582], [1.666, 1.556, 4.891], [3.826, 1.973, 1.887], [1.534, 10.206, 1.26], [6.748, 0.481, 4.718], [3.603, 4.705, 9.17], [5.808, 7.553, 3.839], [8.609, 4.229, 7.595], [8.787, 6.209, 4.105], [8.974, 0.832, 7.289]], "O": [[7.969, 0.533, 9.145], [0.123, 4.402, 8.148], [2.555, 5.525, 7.54], [3.352, 0.371, 5.463], [6.913, 3.0, 8.199], [2.511, 0.582, 8.181], [5.407, 9.554, 4.803], [2.407, 0.784, 3.07], [0.644, 9.259, 3.014], [4.378, 6.629, 2.442], [2.881, 8.389, 4.583], [10.47, 4.988, 5.551], [1.694, 6.264, 5.446], [5.175, 0.439, 2.754], [0.351, 7.292, 8.44], [5.309, 5.701, 8.294], [9.061, 3.47, 9.735], [2.253, 3.096, 9.7], [8.93, 7.825, 2.476], [9.556, 4.534, 2.896], [8.364, 6.344, 0.328], [6.525, 0.099, 0.486], [2.559, 3.865, 1.671], [1.892, 5.865, 10.134], [7.645, 10.47, 2.922], [7.908, 6.144, 8.025], [5.138, 3.541, 6.09], [1.796, 3.205, 6.186], [7.494, 7.506, 5.301], [0.314, 2.396, 1.25], [10.743, 1.237, 8.994], [9.945, 9.804, 7.893], [0.076, 4.661, 0.55], [8.56, 10.407, 5.529], [4.908, 10.797, 8.986], [9.977, 1.243, 3.444], [0.883, 3.263, 3.732], [0.849, 9.661, 9.778], [10.24, 10.808, 1.215], [4.936, 2.398, 0.098], [9.432, 2.608, 6.521], [10.12, 7.878, 4.907], [5.989, 1.068, 6.664], [4.869, 3.49, 2.934], [5.873, 8.78, 2.039], [1.112, 6.021, 2.752], [10.712, 7.605, 0.53], [2.791, 8.274, 10.357], [3.235, 9.178, 1.972], [2.77, 0.791, 0.45], [8.534, 2.134, 1.231], [4.346, 2.741, 8.269], [1.871, 8.978, 7.191], [8.007, 4.726, 5.446], [4.531, 5.692, 0.038], [5.782, 7.928, 10.305], [7.205, 8.709, 7.761], [5.089, 6.364, 5.443], [4.639, 8.302, 7.362], [6.77, 4.27, 0.376], [6.764, 5.647, 3.067], [0.536, 0.417, 6.29], [8.494, 8.909, 10.76], [7.322, 2.359, 4.183]], "Si": [[5.624, 2.601, 7.261], [9.064, 7.701, 0.854], [6.35, 10.345, 1.96], [9.901, 1.483, 1.826]], "Sn": [[3.648, 1.455, 9.638], [4.3, 7.837, 0.819], [0.263, 3.092, 9.854], [5.306, 4.94, 1.71], [1.138, 7.592, 4.02], [3.679, 10.09, 3.78], [6.258, 7.0, 7.014]], "W": [[1.077, 4.752, 6.613], [1.142, 7.438, 9.98], [0.943, 4.276, 2.213], [1.073, 10.385, 7.838]]}}, "structure_relaxed_by_dft": {"cubic_cell_side_angstrom": 10.757, "positions_angstrom": {"In": [[6.126, 4.128, 4.522], [9.023, 8.288, 6.815], [6.959, 2.206, 10.364], [6.62, 6.036, 9.774], [4.456, 10.23, 6.962], [3.334, 6.945, 6.248], [6.535, 9.607, 9.561], [9.524, 10.587, 10.096], [8.804, 4.39, 0.938], [9.162, 3.065, 4.533], [9.425, 9.593, 3.65], [1.526, 1.45, 4.722], [3.79, 1.918, 1.921], [1.579, 9.939, 1.173], [6.676, 0.437, 4.625], [3.604, 4.701, 9.058], [5.892, 7.473, 3.751], [8.594, 4.205, 7.563], [8.793, 6.14, 4.1], [8.404, 0.784, 7.179]], "O": [[7.828, 0.635, 9.194], [0.14, 4.421, 8.037], [2.692, 5.177, 7.235], [3.428, 0.447, 5.444], [6.897, 3.028, 8.148], [2.483, 0.63, 8.1], [5.408, 9.411, 4.785], [2.411, 0.707, 3.032], [0.623, 9.195, 3.0], [4.374, 6.541, 2.446], [2.736, 8.439, 4.807], [10.401, 4.814, 5.41], [1.662, 6.124, 5.351], [5.184, 0.403, 2.795], [10.381, 7.366, 8.331], [5.306, 5.666, 8.187], [9.047, 3.467, 9.691], [2.278, 3.13, 9.63], [8.956, 7.736, 2.439], [9.613, 4.513, 2.875], [8.317, 6.342, 0.276], [6.418, 0.153, 0.5], [2.704, 3.991, 1.506], [1.892, 6.193, 9.424], [7.676, 10.415, 2.852], [7.888, 6.15, 7.951], [5.055, 3.363, 5.992], [1.625, 2.89, 6.211], [7.52, 7.468, 5.283], [0.396, 2.499, 1.279], [0.068, 1.27, 8.972], [9.751, 9.997, 7.891], [0.192, 4.741, 0.447], [8.459, 10.254, 5.468], [4.83, 10.691, 8.953], [10.11, 1.362, 3.535], [1.209, 3.365, 3.649], [0.675, 9.711, 9.841], [10.249, 0.066, 1.285], [4.878, 2.434, 0.144], [9.332, 2.472, 6.551], [10.095, 7.788, 4.953], [6.122, 1.006, 6.709], [4.835, 3.429, 2.944], [5.899, 8.692, 1.982], [1.2, 6.094, 2.634], [10.654, 7.584, 0.331], [2.54, 8.347, 10.596], [3.255, 9.026, 2.147], [2.755, 0.739, 0.465], [8.57, 2.177, 1.301], [4.373, 2.69, 8.255], [1.643, 8.786, 7.831], [7.942, 4.691, 5.459], [4.444, 5.656, 0.014], [5.649, 7.875, 10.223], [7.156, 8.721, 7.731], [5.137, 6.247, 5.339], [4.56, 8.19, 7.274], [6.753, 4.265, 0.365], [6.781, 5.56, 2.992], [0.683, 0.095, 6.125], [8.405, 8.937, 10.746], [7.259, 2.333, 4.179]], "Si": [[5.623, 2.566, 7.227], [9.058, 7.686, 0.798], [6.339, 10.262, 1.949], [9.96, 1.551, 1.897]], "Sn": [[3.612, 1.447, 9.609], [4.183, 7.749, 0.827], [0.307, 3.176, 9.785], [5.224, 4.845, 1.666], [1.14, 7.556, 4.012], [3.67, 10.0, 3.845], [6.26, 7.001, 6.927]], "W": [[1.09, 4.549, 6.465], [0.955, 7.681, 9.507], [1.089, 4.335, 2.125], [0.927, 10.507, 7.878]]}}, "run_times": ["melt and quench on the learned potential PET-MAD-S 1.6 (with VASP's single points, to correct its pressure), 6 runs (97 to 100 atoms): 3,397 to 5,958 s each on 16 vCPUs (AMD EPYC, Intel Xeon).", "r²SCAN+rVV10 relaxation in VASP, 6 runs (97 to 100 atoms): 509 to 5,503 s each on 16 vCPUs (AMD EPYC, Intel Xeon).", "r²SCAN response to a field in VASP, 4 runs (97 to 100 atoms): 2,225 to 5,005 s each on 16 vCPUs (AMD EPYC, Intel Xeon).", "r²SCAN+rVV10 force constants in VASP, 4 runs (97 to 100 atoms): 877 to 1,408 s each on 16 vCPUs (AMD EPYC, Intel Xeon).", "r²SCAN+rVV10 elastic constants in VASP, 6 runs (97 to 100 atoms): 932 to 1,996 s each on 16 vCPUs (AMD EPYC).", "HSE06 levels in VASP, 4 runs (97 to 100 atoms): 343 to 493 s each on 16 vCPUs (AMD EPYC).", "r²SCAN optical spectrum in VASP, 4 runs (97 to 100 atoms): 1,405 to 1,611 s each on 16 vCPUs (AMD EPYC).", "r²SCAN response to a field in VASP (again, by damped steps, as the Born charges had missed their sum rule) (97 atoms): 7,266 s on 16 vCPUs (AMD EPYC)."]}